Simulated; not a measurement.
{"formula": "Cs3Fe2S4", "space_group": "Pnma", "property": "refractive index and optical absorption", "method": {"name": "r²SCAN+rVV10 by independent particles, moved to HSE06's gap, without excitons, local fields, phonons or spin–orbit coupling", "program": "dft", "known_error": "We have no test on magnets, and in our tests on 54 other crystals with direct gaps over 1.2 eV, it missed the refractive index measured below the gap by 3% on average."}, "notes": ["In a magnet one shift for all transitions is crude, and those within an ion's own shell, which colour many such crystals, are missing.", "HSE06 can open a false gap in a magnetic chalcogenide, pnictide or intermetallic compound of V, Cr, Fe, Co or Ni that is really a metal, or make a real gap far too wide: in one of our tests three times the measured one.", "The onsets share the error of HSE06's gap. In our tests on 44 magnetic insulators of 3d metals, HSE06 missed the measured gap, mostly an edge of absorption, by 0.7 eV on average, and was usually too wide.", "Coordinates of k are in the reciprocal axes of the conventional cell.", "The remaining notes are on the crystal's structure and ground state.", "Without a U, the gap in r²SCAN+rVV10 of a compound with moments on an open d shell can be several times too narrow.", "r²SCAN+rVV10 can choose the wrong magnetic order, or give one to a crystal that really has none."], "structure": {"cell": {"a": 7.499, "b": 10.987, "c": 12.93}, "sites": [["Cs", "4c", 0.0113, 0.25, 0.0561], ["Cs", "8d", 0.1045, 0.0294, 0.7868], ["Fe", "8d", 0.0097, 0.6285, 0.5074], ["S", "4c", 0.0431, 0.25, 0.3498], ["S", "4c", 0.3981, 0.25, 0.8719], ["S", "8d", 0.2299, 0.0133, 0.5363]], "relaxed_in": "r²SCAN+rVV10", "starting_structure": "a calculated one from the Materials Project"}, "values": {"refractive_index_at_long_wavelengths": 2.1, "electronic_permittivity": 4.41, "refractive_index_at_589_nm": 2.24, "refractive_index_at_589_nm_by_polarisation": {"along a": 2.13, "along b": 2.45, "along c": 2.13}, "birefringence_at_long_wavelengths": 0.205, "birefringence_at_589_nm": 0.317, "abbe_number": 7.3, "onset_of_direct_absorption_at_1_per_μm_eV": 2.76, "onset_above_band_gap_eV": 0.05, "onset_of_direct_absorption_at_10_per_μm_eV": 2.88, "direct_absorption_at_589_nm_per_μm": 0, "efficiency_of_an_ideal_solar_cell_0.5_μm_thick_by_direct_absorption_percent": 7.4}, "ground_state": {"method": "r²SCAN+rVV10", "program": "dft", "energy_above_hull_meV_per_atom": 0, "magnetic_order": "antiferromagnetic"}, "notes_on_the_results": {"notes": ["Every transition is moved up by 1.25 eV, which makes the least direct gap 2.75 eV, as in HSE06. The band gap in HSE06 is 2.71 eV, and without phonons nothing is absorbed between the two.", "The transition across r²SCAN+rVV10's least direct gap, at the zone-boundary point k = (0, 0.5, 0.5), is weak: its Kane energy 2|p|²/m is 0.01 eV, as a mean over polarisations (0.00 along a, 0.00 along b and 0.04 along c). Several states lie at each end, and the Kane energy is summed over those at one end. The first transition at that point whose mean Kane energy is 1 eV or more lies 1.59 eV higher.", "The polarisations' onsets lie close together: their spread, from where one reaches 1 per μm to where all do, is 0.02 eV.", "Up to 10 eV, the mean ε₂, smoothed by 0.1 eV, has 5 peaks, of which the lowest in energy and the most prominent are 1.7 at 2.9 eV, 3.8 at 3.8 eV, 4.0 at 5.5 eV and 3.9 at 7.4 eV.", "Sunlight (AM1.5G) offers 3.9 mA/cm² above the band gap of 2.71 eV, of which a film 500 nm thick on a mirror, with no reflection at its front, absorbs 3.4. With only the radiative loss of a perfect absorber with that gap, a film's efficiency would be 7.4%."]}, "run_times": {"this_property": ["HSE06 single point with band energies (36 atoms, 4 k-points, bands at 7 k-points, spin-polarised): 90 s on 32 vCPUs (AMD EPYC).", "r²SCAN+rVV10 single point with independent-particle optics (36 atoms, 54 k-points, 392 bands, k·p interpolation between the k-points, spin-polarised): 6.0 min on 16 vCPUs (AMD EPYC).", "r²SCAN+rVV10 single point with independent-particle optics (36 atoms, 54 k-points, 1 k-point for the optics, 107 empty bands, spin-polarised): 4.8 min on 16 vCPUs (AMD EPYC).", "Together these used 3.7 vCPU-hours."]}}